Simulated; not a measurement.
{"formula": "LaInTe2", "space_group": "Amm2", "property": "Bader charges", "method": {"name": "r²SCAN+rVV10, with Bader's analysis of the density", "program": "our DFT code", "known_error": "In our tests on over 100 crystals, our DFT code's and VASP's mean charges of an element differed by 0.01 e in the median, and by about 0.3 e at most, in perchlorates, where our DFT code's match a calculation with all the electrons."}, "notes": ["Sites are numbered by element in the order of the structure's list, and are given only where an element's atoms differ by 0.05 e or more.", "A Bader charge is not an oxidation state: in a salt it's usually smaller, and in an alloy it also counts how the atoms share the space.", "Our own script averages the atoms' charges, and gives any maximum of the density on a bond between two like atoms of a non-metal or metalloid to those atoms.", "The values leave out spin–orbit coupling."], "caution": "The crystal's structure or ground state is in some doubt; see the notes after the results.", "structure": {"cell": {"a": 4.653, "b": 4.427, "c": 12.048}, "sites": [["La", "2a", 0, 0, 0], ["In", "2b", 0.5, 0, 0.1981], ["Te", "2a", 0, 0, 0.7104], ["Te", "2b", 0.5, 0, 0.4344]], "relaxed_in": "r²SCAN+rVV10", "starting_structure": "a calculated one from the Alexandria database"}, "values": {"mean_charges_e": {"La": 1.63, "In": 0.37, "Te": -1.0}, "charges_of_unlike_sites_e": {"Te1": -0.96, "Te2": -1.04}, "mean_basin_volumes_Å3": {"La": 23.1, "In": 24.0, "Te": 38.5}}, "ground_state": {"method": "r²SCAN+rVV10", "program": "our DFT code", "energy_above_hull_meV_per_atom": 0, "magnetic_order": "none"}, "notes_on_the_results": {"notes": ["The remaining notes are on the crystal's structure and ground state.", "In r²SCAN+rVV10, a gap as narrow as this crystal's is often half the real one, or less."]}, "run_times": {"this_property": ["Our DFT code, r²SCAN+rVV10 single point with Bader charges (4 atoms, 324 k-points): 15 s on 4 vCPUs (AMD EPYC)."]}}